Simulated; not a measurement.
{"formula": "SrCa2SbO6", "space_group": "R-3", "property": "magnetic ground state among collinear orders", "method": {"name": "r²SCAN", "program": "dft", "known_error": "On oxides and halides that come out as metals without a U in our tests, it told rightly whether a magnet has a net moment or is an antiferromagnet in 25 of 44, and gave moments to 32 of 38 that have no magnetic order. Its competing phases and elements may have used any of our builds. Put on one zero, their energies agreed within 0.13 meV per atom in nine of ten, but about one magnetic run in fifty ended in another state."}, "notes": ["The moments are spins alone, and a site's is that within a sphere whose radius is about 0.4 of its atom's shortest bond.", "The values with spin–orbit coupling rest on a further run, with no atom moved and the spins started along c. All the others leave it out.", "r²SCAN can give a metal moments that are too large, or that the real one lacks, and can choose the wrong order."], "caution": "Some of these results are doubtful; see the notes after them.", "structure": {"cell": {"a": 5.963, "c": 14.362}, "sites": [["Sr", "3a", 0, 0, 0], ["Ca", "6c", 0, 0, 0.2816], ["Sb", "3b", 0, 0, 0.5], ["O", "18f", 0.0126, 0.2718, 0.5834]], "relaxed_in": "r²SCAN", "starting_structure": "a calculated one from the Alexandria database"}, "values": {"magnetic_order": "ferromagnetic", "kind_of_order_is_decided_in_this_method": false, "net_moment_μB_per_formula_unit": 1.0, "magnetisation_T": 0.079, "site_moments_μB": {"O": 0.16}, "spin_polarisation_at_fermi_level_percent": -100, "whole_band_gap_of_the_insulating_spin_eV": 4.82, "with_spin_orbit": {"sizes_of_spin_moments_μB": {"O": 0.16}, "net_spin_moment_μB_per_formula_unit": 1.0}, "without_it_on_the_same_k_points": {"sizes_of_spin_moments_μB": {"O": 0.16}, "net_spin_moment_μB_per_formula_unit": 1.0}, "list_of_orders": [{"order": "parallel spins", "energy_meV_per_magnetic_atom": 0}, {"order": "no moments", "energy_meV_per_magnetic_atom": 14.9}]}, "ground_state": {"method": "r²SCAN", "program": "dft", "energy_above_hull_meV_per_atom": 140}, "notes_on_the_results": {"notes": ["By their coarse meshes of k-points, the list's energies can be several meV off.", "The polarisation is averaged over about 0.1 eV, and is negative since it favours the minority spin.", "The magnetic order is undecided, since a rougher run with opposed spins, which are slight within the atomic spheres, ended near or below parallel spins and wasn't followed up. The values are for the lowest of the other states.", "No state is clearly lower than this one, of those found from 12 collinear starts. The list's distances and energies, per O, are from rougher runs with fewer k-points, on the structure relaxed from parallel spins. With the full k-points, and relaxed only where that promised a gain, the best other state lies 15.0 meV per O higher. One rougher run, whose opposed spins are slight within the atomic spheres, ended 3.9 meV per O above parallel spins, and isn't counted among the other states. So parallel spins may lead by less or not at all.", "It is a half-metal, with its gap in the majority spin. The crystal's carriers and moments are those of holes in its anions' p bands. A functional without exact exchange spreads such holes too far, and so can a hybrid on the same symmetric structure. A real crystal would probably trap them, on single anions or in bonds between two, and not be a magnetic metal."]}}